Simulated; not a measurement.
{"formula": "AgAlO2", "space_group": "R-3m", "property": "vacancy", "of": {"defect": "Al vacancy", "charge": 0}, "method": {"name": "r²SCAN supercell, relaxed in a fixed cell", "program": "dft", "known_error": "In 25 pure metals the vacancy's energy was 0.3 eV from the measured one on average and up to 1.1 eV off, and five vacancies other than O's in compounds with a gap were 0.2 to 1.1 eV too low; no alloy or metallic compound was checked, and of magnetic compounds only two oxides, whose O vacancies were 0.3 and 0.9 eV too high."}, "notes": ["It is in a supercell of 100 atoms that repeats every 10.3 Å.", "In the compound the chemical potential of Al is at most its element's, and wherever it is lower, the vacancy costs less by as much.", "Only the neutral defect was calculated, though in a crystal with a gap a charged one may cost less.", "The remaining notes are on the crystal's structure and ground state.", "r²SCAN puts Cu's and Ag's filled d levels too high, so such a compound's gap is typically 0.8 to 1.5 eV too narrow, and can close."], "caution": "Some of these results are doubtful; see the notes after them.", "structure": {"cell": {"a": 2.88, "c": 18.39}, "sites": [["Ag", "3a", 0, 0, 0], ["Al", "3b", 0, 0, 0.5], ["O", "6c", 0, 0, 0.1148]], "relaxed_in": "r²SCAN", "starting_structure": "a calculated one from the Materials Cloud three-dimensional crystals database, as copied in the data set Massive Atomic Diversity"}, "values": {"formation_energy_with_its_atom_put_in_its_element_eV": 11.64, "the_same_with_no_atom_moved_eV": 12.93, "element_as": "fcc Al (space group Fm-3m)", "change_of_net_moment_muB": 2.9}, "ground_state": {"method": "r²SCAN", "program": "dft", "energy_above_hull_meV_per_atom": 0, "magnetic_order": "none"}, "notes_on_the_results": {"notes": ["Relaxing moves the nearest atoms: 6 O by 0.21 Å outwards.", "The crystal's gap in r²SCAN is 1.86 eV, and the vacancy leaves 1.2 electrons in it, about 0.2 eV above the valence band, and 3.0 empty states about 0.3 eV above the valence band. Further filled levels lie up to about 0.1 eV above the valence band.", "Many real oxides, nitrides and halides trap a hole on one or two anions beside a cation's vacancy, and a functional without exact exchange tends to spread it. So such a vacancy's empty levels may lie much deeper in the gap, and nothing here shows that it is a shallow acceptor.", "A learned potential (PET-OMat) gave DFT its first guess, and found no other low minimum by pushing the atoms around this vacancy. Three further starting structures for DFT had a new bond between two of the vacancy's anions. Those gave no clearly lower form. Also relaxed: the same site from a starting structure with bonded anions, 1.70 eV higher (its largest move is O's 0.73 Å and its shortest new contact is O–O at 1.51 Å)."]}, "run_times": {"this_property": ["The learned potential PET-OMat, relaxations of a supercell with a vacancy (99 atoms, 1 defect position): 50 s on 16 vCPUs (Intel Xeon).", "r²SCAN relaxation in a fixed cell, 8 runs (9 k-points): from 21 s (99 atoms, 5 steps) to 95 s (99 atoms, spin-polarised, 4 steps) on 16 vCPUs (AMD EPYC), summing to 7.4 min.", "r²SCAN single point, 16 runs (99 atoms, spin-polarised): from 27 s to 2.3 min (both of those: 9 k-points) on 16 vCPUs (AMD EPYC), summing to 22 min.", "r²SCAN single point, 2 runs (4 atoms): 5 s (225 k-points) and 6 s (675 k-points) on 4 vCPUs (AMD EPYC).", "Together these used 8.1 vCPU-hours.", "Its runs, timed or not, include those on the perfect crystal, but not any shared ones behind its element's energy."]}}